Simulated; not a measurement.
{"formula": "V5Si3", "space_group": "I4/mcm", "property": "relaxed structure and ground state", "method": {"name": "rev-vdW-DF2", "program": "VASP 6.6.1", "in_general": "The crystal is relaxed with density functional theory in VASP, a plane-wave PAW code, using rev-vdW-DF2, a nonlocal van der Waals functional, with spin. DFT starts from a learned potential's guess (PET-MAD or PET-OMat) where that lies near the starting structure, and from the starting structure too where the guess goes far. A few collinear magnetic orders are tried wherever a moment survives, and the relaxation keeps the starting symmetry unless such an order lowers it. All this is at 0 K, for perfectly ordered crystals, without zero-point energy, spin–orbit coupling or a Hubbard U. VASP gives the energies, forces and stresses, and our own optimiser moves the atoms and the cell, with the stress corrected for the finite cutoff."}, "structure": {"cell": {"a": 9.363, "c": 4.707}, "sites": [["V", "4b", 0, 0.5, 0.25], ["V", "16k", 0.0747, 0.2251, 0], ["Si", "4a", 0, 0, 0.25], ["Si", "8h", 0.1658, 0.6658, 0]], "relaxed_in": "rev-vdW-DF2", "starting_structure": "a measured one from the Crystallography Open Database", "before_relaxation": {"space_group": "I4/mcm", "cell": {"a": 9.429, "c": 4.756}, "sites": [["V", "4b", 0, 0.5, 0.25], ["V", "16k", 0.074, 0.223, 0], ["Si", "4a", 0, 0, 0.25], ["Si", "8h", 0.17, 0.67, 0]]}}, "values": {"volume_Å3_per_atom": 12.89, "density_g_per_cm3": 5.46, "formation_energy_eV_per_atom": -0.568, "band_gap_eV": 0.0, "magnetic_order": "none"}, "measured": ["Measured at an unlisted temperature: a = 9.429 Å and c = 4.756 Å (Acta Chemica Scandinavica 9, 1107, 1955; COD 1539602). The relaxed volume is 2.4% smaller. In the measured cell, the relaxed fractional coordinates put every atom within 0.06 Å of its measured place."], "notes_on_the_results": {"notes": ["Relaxed V₅Si₃: space group I4/mcm, 16 atoms in the primitive cell, 12.89 Å³ per atom, 5.46 g/cm³", "Neighbours: V1 has 10 V (2 at 2.35 and 8 at 2.92 Å) and 4 Si at 2.49 Å. V2 has 6 Si at 2.47 to 2.70 Å and 9 V at 2.65 to 3.14 Å. Si1 has 2 Si at 2.35 Å and 8 V at 2.51 Å. Si2 has 10 V (2 at 2.47, 4 at 2.49 and 4 at 2.70 Å).", "Formation energy: −0.568 eV per atom, from bcc V (space group Im-3m) and Si (space group Fd-3m).", "Magnetism: no moments. No lower state came from starting with parallel or opposed spins.", "Band gap (rev-vdW-DF2): none, so it is a metal. The density of states at the Fermi level, averaged over about 0.1 eV, is 0.64 per eV per atom."]}, "run_times": {"this_calculation": ["VASP, rev-vdW-DF2 single point, 16 runs: from 58 s (16 atoms, 160 k-points, light settings) to 9.9 min (32 atoms, 80 k-points, spin-polarised, light settings) on 32 vCPUs, summing to 57 min.", "The learned potential PET-OMat, finite-difference Hessian to precondition DFT's relaxation (16 atoms): 6 s on 4 vCPUs (AMD EPYC).", "VASP, rev-vdW-DF2 relaxation (16 atoms, 160 k-points, 3 steps): 4.3 min on 32 vCPUs (Intel Xeon).", "VASP, rev-vdW-DF2 single point with band energies (16 atoms, 320 k-points, bands at 82 k-points): 5.5 min on 32 vCPUs (AMD EPYC).", "Together these used 36 vCPU-hours."]}}